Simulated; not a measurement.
{"formula": "Pd5PtZn4", "space_group": "P4/mmm", "property": "optical response and colour of a metal", "method": {"name": "r²SCAN", "program": "dft", "known_error": "In our tests on 21 metals, its reflectance near 633 nm missed the measured one by 4 percentage points in the median, but by 19 to 28 in copper, TiN and AuAl₂, and in an earlier test by 38 in VN."}, "notes": ["The spectrum is that of independent particles, without local fields or spin–orbit coupling. The free electrons' damping isn't calculated, but taken as 0.1 eV. The transitions between bands are smeared by 0.1 eV, and their lifetimes, which would smooth peaks and dips, are left out.", "A reflectance is a flat surface's at normal incidence, and the colour is that of its mirror reflection in daylight. They and ε are means over polarisations. The film is free-standing and has that mean ε, and the sunlight is AM1.5G. The sphere is far smaller than the wavelength, and a value for a range is a mean over photon energy.", "The lowest plasmon is taken as the first energy at which ε₁ rises through zero with an ε₂ under 2, or under 5 if that zero is sharp."], "values": {"unscreened_plasma_energy_of_free_electrons_eV": 6.13, "polarisation_of_plasmon_and_onset": "none, as they are those of the mean ε", "lowest_plasmon_eV": null, "interband_onset_eV": null, "reflectance_percent": {"450 nm": 52, "550 nm": 59, "633 nm": 62, "650 nm": 63}, "permittivity_at_633_nm": {"ε1": -8.1, "ε2": 14}, "interband_ε2": {"0.5 eV": 71, "0.75 eV": 46, "1 eV": 32, "1.25 eV": 19, "1.5 eV": 15, "2 eV": 14, "3 eV": 10, "5 eV": 6.0}, "plasmonic_quality_−ε1/ε2_at_633_nm": 0.56, "colour_CIELAB": {"L*": 81, "a*": 1, "b*": 7, "C*": 7}, "sunlight_absorbed_by_an_opaque_piece_percent": 32, "daylight_through_a_10_nm_film_percent": 31, "width_of_hyperbolic_range_eV": 0.0, "absorption_of_a_small_sphere_in_water_um2_per_um3": {"400 to 700 nm": 22, "700 to 1350 nm": 4.6}, "mean_interband_ε2_from_800_to_2500_nm": 34}, "structure": {"cell": {"a": 2.863, "c": 17.246}, "sites": [["Pd", "1a", 0, 0, 0], ["Pd", "2g", 0, 0, 0.1959], ["Pd", "2g", 0, 0, 0.3873], ["Pt", "1d", 0.5, 0.5, 0.5], ["Zn", "2h", 0.5, 0.5, 0.0983], ["Zn", "2h", 0.5, 0.5, 0.2946]], "relaxed_in": "r²SCAN", "starting_structure": "a calculated one from the Alexandria database"}, "ground_state": {"method": "r²SCAN", "program": "dft", "energy_above_hull_meV_per_atom": 42, "magnetic_order": "none"}, "notes_on_the_results": {"notes": ["The free electrons' plasma energy is 6.13 eV (6.1 across c and 6.2 along c). The mean ε₁ first rises through zero at 4.62 eV, but with an ε₂ of 5.9 that is too damped to count as a plasmon. The mean ε has no plasmon up to 24 eV.", "The mean ε₂ of the transitions between bands is already over 1 at 0.3 eV, the lowest energy that is looked at, so no onset is given.", "At 633 nm, depending on the polarisation, it reflects 59% across c and 68% along c, a contrast of 9 points.", "The absorption of a small sphere of it in water has no strong, clear peak between 0.5 and 5 eV, but rises to 61 μm² per μm³ by 5 eV. The sphere's plasmon needs ε₁ near −3.5 and a small ε₂.", "From 4.29 eV to 5.68 eV, ε₁ is negative for one polarisation and positive for another, and that is the widest of several such stretches. But to count as hyperbolic it has to be larger in size than ε₂ in both, and no such range is 0.05 eV wide. Within that stretch it comes nearest at 5.05 eV, where ε is 1.3 + 6.1i across c and −1.4 + 6.3i along c."]}, "run_times": {"this_property": ["r²SCAN single point with independent-particle optics (10 atoms, 484 k-points, 242-point k-mesh for the optics, 155 bands, k·p interpolation between the k-points): 2.7 min on 4 vCPUs (Intel Xeon)."]}}